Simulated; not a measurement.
{"formula": "BiRuO4", "space_group": "P2_1/c", "property": "lattice thermal conductivity", "of": {"temperature_K": 300}, "method": {"name": "harmonic phonons by finite displacements in r²SCAN", "program": "Our DFT code for the forces and phonopy 4.13 for the interpolation, with our own scripts for the force constants and sums", "known_error": "In our tests of r²SCAN, 11 of 136 crystals with a measured structure had an imaginary mode, and in 7 crystals whose lowest mode was at 20i to 73i cm⁻¹, VASP's lay within 9 cm⁻¹ of it."}, "notes": ["Wavevectors q are in the reciprocal axes of the conventional cell.", "The vibrations are calculated without spin–orbit coupling, which can shift them with such heavy atoms.", "The remaining notes are on the crystal's structure and ground state.", "The magnetic orders were compared without spin–orbit coupling, which is strong on Ru, and can change which is lowest.", "r²SCAN can choose the wrong magnetic order, or give one to a crystal that really has none."], "caution": "The crystal's structure or ground state is in some doubt; see the notes after the results.", "structure": {"cell": {"a": 7.479, "b": 5.468, "c": 7.553, "beta": 101.46}, "sites": [["Bi", "4e", 0.164, 0.218, 0.3905], ["Ru", "4e", 0.3352, 0.7345, 0.2031], ["O", "4e", 0.1096, 0.5298, 0.1791], ["O", "4e", 0.1789, 0.0026, 0.134], ["O", "4e", 0.3295, 0.6565, 0.9502], ["O", "4e", 0.4431, 0.0879, 0.7874]], "relaxed_in": "r²SCAN", "starting_structure": "a calculated one from the Alexandria database"}, "values": {"conductivity_W_per_m_K": null}, "ground_state": {"method": "r²SCAN", "program": "our DFT code", "energy_above_hull_meV_per_atom": 0, "magnetic_order": "antiferromagnetic"}, "notes_on_the_results": {"notes": ["No conductivity was calculated, since the Boltzmann equation needs every phonon to be real.", "There are imaginary modes at 1 of the 8 wavevectors that were calculated. The lowest calculated mode is 15i cm⁻¹ at q = (1/2, 0, 0). It has 52% of its kinetic energy on Bi, 28% on Ru and 20% on O. O moves furthest. So the crystal would probably distort at 0 K, unless zero-point motion prevents it. Heat can make such a structure stable, which harmonic phonons can't show.", "The remaining notes are on the crystal's structure and ground state.", "The ground state's band edges weren't searched for again with spin–orbit coupling, so its gap with that may be too wide.", "Without a U, the gap in r²SCAN of a compound with moments on an open d shell can be several times too narrow."]}, "run_times": {"this_property": ["Our DFT code, r²SCAN single point, 163 runs (spin-polarised): from 1.9 min (48 atoms, 96 k-points) to 18 min (96 atoms, 48 k-points) on 16 vCPUs, summing to 16 h.", "Our DFT code, PBEsol+U single point, 2 runs (48 atoms, spin-polarised): 15 s (18 k-points) and 30 s (64 k-points) on 16 vCPUs (AMD EPYC).", "Our DFT code, PBEsol+U relaxation (48 atoms, 36 k-points, spin-polarised, 8 steps): 68 s on 16 vCPUs (AMD EPYC).", "Our DFT code, PBEsol+U single point with band energies, 3 runs (48 atoms, 64 k-points, spin-polarised): from 46 s (bands at 15 k-points) to 2.1 min (bands at 93 k-points) on 16 vCPUs (AMD EPYC), summing to 4.6 min.", "Our DFT code, PBEsol+U DFPT permittivity and Born charges with their ground state (48 atoms, 64 k-points, spin-polarised): 3.3 h on 32 vCPUs (Intel Xeon).", "phonopy, phonon spectrum and thermal properties from given force constants (24 atoms): 7 s on 4 vCPUs (AMD EPYC).", "phonopy, phonon density of states from given force constants (24 atoms): 3 s on 4 vCPUs (AMD EPYC).", "Together these used 359 vCPU-hours."]}}